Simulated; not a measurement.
{"formula": "ScVGe", "space_group": "P4/nmm", "property": "magnetic moments under pressure", "method": {"name": "r²SCAN, from cells of slightly less and more volume with the shape and atoms relaxed, at 0 K", "program": "dft", "known_error": "In our tests of r²SCAN on three strongly magnetic metals, the net moment's fall with pressure was within 12% of the measured one in two of them, but three times too small in YFe₂, and in 29 crystals whose d ln m/d ln V was 1 or more, another meta-GGA found no magnetic order in half, and typically differed by a factor of two in the rest."}, "caution": "The crystal's structure or ground state is in some doubt; see the notes after the results.", "structure": {"origin_choice": 2, "cell": {"a": 3.753, "c": 7.25}, "sites": [["Sc", "2c", 0.25, 0.25, 0.3498], ["V", "2a", 0.75, 0.25, 0], ["Ge", "2c", 0.25, 0.25, 0.7526]], "relaxed_in": "r²SCAN", "starting_structure": "a calculated one from the Alexandria database"}, "values": {"log_moment_slope_with_log_volume": 0.26, "hydrostatic_bulk_modulus_GPa": 121}, "ground_state": {"method": "r²SCAN", "program": "dft", "energy_above_hull_meV_per_atom": 0, "magnetic_order": "ferromagnetic", "kind_of_order_is_decided_in_this_method": false}, "notes_on_the_results": {"notes": ["With 2% less and more volume (steps of 0.02 in ln V), and the shape and atoms relaxed, in the same magnetic order, the pressure changes by +2.51 and −2.32 GPa, which is a bulk modulus of 121 GPa. Each 1% of volume changes a by 0.34% and c by 0.32%.", "The integral of the spin density's size, which is 0.23 μB per atom, changes by −0.58% when squeezed and by +0.48% when stretched, so d ln m/d ln V is 0.26. The net moment changes by −0.003 and +0.002 μB per formula unit.", "The remaining notes are on the crystal's structure and ground state.", "The magnetic order is undecided, since the lowest states are too close to rank with confidence. DFT often gives a metal weak moments that the real one lacks, so this one's may not be real."]}, "run_times": {"this_property": ["r²SCAN relaxation in a fixed cell, 5 runs (6 atoms, 968 k-points, spin-polarised): from 13 s (1 step) to 26 s (4 steps) on 16 vCPUs (Intel Xeon), summing to 1.9 min."]}}